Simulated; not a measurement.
{"step": "CH2CHC* → CHCHC* + H*", "face": "Ir(211)", "about": "Part of a network of reactions for the thermal atomic layer deposition of Ir on itself. The slab was cut from the crystal at rev-vdW-DF2's lattice (a = 3.859 Å), and is 8.5 Å thick, with its lowest 50% of atoms held. It has (111) terraces three atoms wide, between (100) steps. In rev-vdW-DF2's tests of this slab with Cl, CO and an adatom, a finer k-mesh than the energies' moved an energy of adsorption by up to 0.008 eV (0.4%), a wider cell (where the site was the same) by 0.009 eV (0.5%), and more held layers by 0.02 eV (1.2%), where the percentages are of those energies' mean size.", "method": "Plane-wave PAW DFT in our DFT code. rev-vdW-DF2 made the structures and vibrations, from starts that learned potentials proposed, and r²SCAN+rVV10, optB88-vdW and RPBE are single points on those structures. optB88-vdW is close kin to rev-vdW-DF2, so their agreement shows little, and RPBE has no dispersion, so it binds large fragments too weakly. A star marks what is adsorbed. Each fragment is alone in its cell on a clean face, where a film that grows is crowded and rough. Energies are electronic, with no zero-point energy unless they say so. The slab is Ir72, with its lowest 36 atoms held, in a cell of 1.09 nm² by 25 Å, with a dipole correction. Its k-mesh is 2×2 shifted for structures and 3×3 shifted for energies, which are extrapolated from a Gaussian smearing of 0.2 eV. Each energy had a search for lower electronic states. rev-vdW-DF2's also tested for a magnet, and the other methods have spin only where it found one. Wavenumbers are with the slab held still, so by the reduced mass the stretch of a bond to one of its atoms is too low, by up to about half where that atom is much the lighter. Reactants and products are each at their lowest found, and apart, from runs that aren't among those timed here. Atoms count as bonded within 1.22 times the sum of their covalent radii plus 0.1 Å, and hollows of different stacking aren't told apart.", "search": "The learned potential PET-MAD began 18 scans and 40 guesses with the bonds half made, and refined the lowest, which it also tried at 24 other places. Another learned potential climbed from 32 copies of the lowest tops. DFT tried 2 of the lowest paths, and a lower one may exist. Moves between sites and conformers are taken to be faster than the step. One calculator jumped between all these structures, which is the likely cause of any warning on its trajectory's energy.", "known_errors": ["Against 15 barriers of small molecules on Ru, Rh, Ir and NiAl, derived from measurements (three are those of functionals that match molecular beams, one of them RPBE), the mean absolute error was 0.41 eV (46% of the mean size) in rev-vdW-DF2, 0.50 (55%) in r²SCAN+rVV10, 0.35 (39%) in optB88-vdW and 0.16 (18%) in RPBE. On average rev-vdW-DF2 put the 7 from the gas 0.56 eV (77%) too low, the 5 splittings on the surface 0.29 eV (31%) too low and the 3 recombinations 0.28 eV (22%) too high. In rev-vdW-DF2, 29 differences between them of over 0.2 eV (0.87 on average) were 58% off, and 86% had the right sign. So rev-vdW-DF2 missed our pass mark (0.2 eV and 25%, with differences under 50% off and 85% right in sign). RPBE met it. Trends between faces are barely tested. No measured case had a halogen, a precursor or a large ligand, or was on Mo or a silicide.", "A random 162 steps were searched again on PET-MAD alone, about three times as hard and from another seed. In rev-vdW-DF2 its top was over 0.1 eV lower (about 14% of a typical barrier) in 24, and that much higher in 11. Only 10 of the lower ones were converged saddles that lead to the products, and those were at most 0.5 eV lower.", "As a test of the program alone, VASP made r²SCAN+rVV10 single points on the same structures for 1099 steps of smaller fragments without spin. Its barriers differed from our DFT code's by a mean 0.004 eV (0.6% of their mean size), and by at most 0.03."], "outcome": "The top is a saddle that was converged on DFT's forces, with a negative curvature along its mode. DFT relaxations from its two sides gave the structures before and after it. Those could stop at 0.05 eV/Å, so either may be a shelf and no true minimum.", "top_above_the_reactants_eV": {"rev-vdW-DF2": 0.2, "r²SCAN+rVV10": 0.12, "optB88-vdW": 0.27, "RPBE": 0.24, "range": "0.15 eV, 72% of their mean size (0.15 eV without RPBE)"}, "reaction_energy_eV": {"rev-vdW-DF2": -0.61, "r²SCAN+rVV10": -0.76, "optB88-vdW": -0.56, "RPBE": -0.57, "range": "0.20 eV, 32% of their mean size (0.20 eV without RPBE)", "signs": "agree"}, "rates": {"about": "By transition-state theory, at kT/h over the highest in free energy of the top and the two sides, with no tunnelling, diffusion or count of equivalent paths. Where two fragments meet, a constant is per site, and is to be multiplied by both coverages. The adsorbate's atoms vibrate harmonically on a rigid slab, with imaginary modes and those under 50 cm⁻¹ raised to that, which understates the entropy of what is loosely bound.", "°C": [200, 300, 400], "forward": {"rev-vdW-DF2_zero_point_change_to_the_top_eV": -0.12, "rev-vdW-DF2_prefactor_over_the_top_at_300_°C_per_s": "6.9e+12", "log10_rate_constant_per_s": {"rev-vdW-DF2": [11.9, 12.1, 12.3], "r²SCAN+rVV10": [12.8, 12.9, 12.9], "optB88-vdW": [11.2, 11.6, 11.8], "RPBE": [11.5, 11.8, 12.0], "range": [1.6, 1.3, 1.1], "range_without_RPBE": [1.6, 1.3, 1.1]}}, "backward": {"rev-vdW-DF2_zero_point_change_to_the_top_eV": 0.0, "rev-vdW-DF2_prefactor_over_the_top_at_300_°C_per_s": "8.5e+12", "log10_rate_constant_per_s": {"rev-vdW-DF2": [4.3, 5.8, 6.9], "r²SCAN+rVV10": [3.6, 5.3, 6.5], "optB88-vdW": [4.2, 5.7, 6.8], "RPBE": [4.3, 5.9, 6.9], "range": [0.7, 0.6, 0.4], "range_without_RPBE": [0.7, 0.5, 0.4]}}}, "in_rev-vdW-DF2": {"apart": {"CH2CHC*": "C to 3 Ir; C to 1 Ir (×2)", "CHCHC*": "C to 3 Ir; C to 1 Ir; C to 2 Ir", "H*": "H to 2 Ir"}, "along_the_path": {"before": {"eV_against_the_top_on_the_structures_mesh": -0.07, "parting_C4–H5_Å": 1.18, "bonded": "C to 3 Ir; C to 1 Ir; C to 2 Ir; H to 1 Ir"}, "top": {"eV_against_the_top_on_the_structures_mesh": 0.0, "parting_C4–H5_Å": 1.44, "bonded": "C to 3 Ir; C to 1 Ir; C to 2 Ir; H to 1 Ir"}, "after": {"eV_against_the_top_on_the_structures_mesh": -0.72, "parting_C4–H5_Å": 2.71, "bonded": "C to 3 Ir; C to 1 Ir; C to 2 Ir; H to 2 Ir"}}, "at_the_top": {"bonds_to_the_slab_Å": {"C1–Ir(s)": [2.0, 2.04, 2.07], "C2–Ir(s)": [2.35], "C4–Ir(s)": [2.13, 2.15], "H5–Ir(s)": [1.68]}, "own_bonds_Å": {"C1–C2": 1.45, "C2–H3": 1.1, "C2–C4": 1.44, "C4–H6": 1.09}, "bader_charge_e": -0.45, "bader_charges_e": {"C1": -0.36, "C2": -0.04, "H3": 0.08, "C4": -0.24, "H5": 0.03, "H6": 0.08}, "work_function_eV": {"clean": 5.53, "with_it": 5.02}, "d_band_centre_of_the_bonded_atoms_when_clean_eV": -2.1, "largest_move_of_a_slab_atom_Å": 0.15, "wavenumbers_cm-1": "701i 267 292 326 405 484 534 569 711 807 923 1027 1143 1203 1319 1872 3030 3047", "structure_Å": "C1 0.00 0.00 0.15; C2 -0.88 -0.32 1.25; H3 -1.17 0.49 1.93; C4 -1.22 -1.68 1.57; H5 -0.09 -2.57 1.64; H6 -1.66 -1.91 2.54; Ir(s) -1.28 0.55 -1.38; Ir(s) 0.88 -1.22 -1.23; Ir(s) 1.22 1.40 -0.59; Ir(s) -2.72 -1.23 0.09; Ir(s) -0.55 -3.08 0.10"}}, "run_times": ["a search for a fragment's poses with the learned potential PET-MAD (78 atoms): 320 s on 16 vCPUs (AMD EPYC).", "a search for a step's saddles with the learned potential PET-MAD (78 atoms): 625 s on 16 vCPUs (AMD EPYC).", "rev-vdW-DF2 search for a saddle and its ends in our DFT code, with the learned potential PET-MAD choosing the steps (78 atoms): 529 s on 16 vCPUs (AMD EPYC).", "rev-vdW-DF2 relaxation of a slab in our DFT code (72 atoms): 37 s on 16 vCPUs (AMD EPYC).", "rev-vdW-DF2 single point on a slab in our DFT code, with a search for lower electronic states, 3 runs (72 to 78 atoms): 23 to 1,509 s each on 16 vCPUs (AMD EPYC, Intel Xeon).", "r²SCAN+rVV10 single point on a slab in our DFT code, with a search for lower electronic states, 2 runs (72 to 78 atoms): 120 to 167 s each on 16 vCPUs (AMD EPYC).", "optB88-vdW single point on a slab in our DFT code, with a search for lower electronic states, 2 runs (72 to 78 atoms): 48 to 52 s each on 16 vCPUs (AMD EPYC).", "RPBE single point on a slab in our DFT code, with a search for lower electronic states, 2 runs (72 to 78 atoms): 37 to 45 s each on 16 vCPUs (AMD EPYC).", "searches for saddles and their ends with a learned potential, and not DFT (78 atoms): 14 s on one shared H100.", "rev-vdW-DF2 force constants of an adsorbate by finite differences in our DFT code (78 atoms): 1,068 s on 16 vCPUs (Intel Xeon)."]}